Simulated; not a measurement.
{"step": "Al(N(CH3)2)3* + TiCpCl3* → Al(N(CH3)2)3Cl* + TiCpCl2*", "abbreviations": {"Cp": "cyclopentadienyl, C5H5"}, "face": "Al₃Ti(110)", "about": "Part of a network of reactions for the thermal atomic layer deposition of Al3Ti on itself. The slab was cut from the crystal at rev-vdW-DF2's lattice (a = 3.833, c = 8.610 Å), and is 8.1 Å thick, with its lowest 57% of atoms held and Al outermost. In rev-vdW-DF2 it had the lowest surface energy of 23 endings of 9 low-index faces that aren't polar, each in its smallest cell, at chemical potentials midway between those of the film's equilibria with its two neighbouring solids. In rev-vdW-DF2's tests of this slab with Cl, CO and an adatom, a finer k-mesh than the energies' moved an energy of adsorption by up to 0.03 eV (1.9%), a wider cell (where the site was the same) by 0.007 eV (0.5%), and more held layers by 0.07 eV (4.5%), where the percentages are of those energies' mean size.", "method": "Plane-wave PAW DFT in our DFT code. rev-vdW-DF2 made the structures and vibrations, from starts that learned potentials proposed, and r²SCAN+rVV10, optB88-vdW and RPBE are single points on those structures. optB88-vdW is close kin to rev-vdW-DF2, so their agreement shows little, and RPBE has no dispersion, so it binds large fragments too weakly. A star marks what is adsorbed. Each fragment is alone in its cell on a clean face, where a film that grows is crowded and rough. Energies are electronic, with no zero-point energy unless they say so. The slab is Al88Ti24, with its lowest 64 atoms held, in a cell of 1.87 nm² by 27.5 Å, with a dipole correction. Its k-mesh is 2×2 shifted for structures and 2×2 shifted for energies, which are extrapolated from a Gaussian smearing of 0.2 eV. Each energy had a search for lower electronic states. rev-vdW-DF2's also tested for a magnet, and the other methods have spin only where it found one. Wavenumbers are with the slab held still, so by the reduced mass the stretch of a bond to one of its atoms is too low, by up to about half where that atom is much the lighter. Reactants and products are each at their lowest found, and apart, from runs that aren't among those timed here. For a metal complex that any cycle doses, a whole silane, H2, O2, O3 and N2O, that is only among the forms in which it lands from the gas. Atoms count as bonded within 1.22 times the sum of their covalent radii plus 0.1 Å, and hollows of different stacking aren't told apart.", "search": "The learned potential PET-MAD began 18 scans and 40 guesses with the bonds half made, and refined the lowest, which it also tried at 24 other places. Another learned potential climbed from 32 copies of the lowest tops. DFT tried 1 of the lowest paths, and a lower one may exist. Moves between sites and conformers are taken to be faster than the step. One calculator jumped between all these structures, which is the likely cause of any warning on its trajectory's energy.", "known_errors": ["Against 15 barriers of small molecules on Ru, Rh, Ir and NiAl, derived from measurements (three are those of functionals that match molecular beams, one of them RPBE), the mean absolute error was 0.41 eV (46% of the mean size) in rev-vdW-DF2, 0.50 (55%) in r²SCAN+rVV10, 0.35 (39%) in optB88-vdW and 0.16 (18%) in RPBE. On average rev-vdW-DF2 put the 7 from the gas 0.56 eV (77%) too low, the 5 splittings on the surface 0.29 eV (31%) too low and the 3 recombinations 0.28 eV (22%) too high. In rev-vdW-DF2, 29 differences between them of over 0.2 eV (0.87 on average) were 58% off, and 86% had the right sign. So rev-vdW-DF2 missed our pass mark (0.2 eV and 25%, with differences under 50% off and 85% right in sign). RPBE met it. Trends between faces are barely tested. No measured case had a halogen, a precursor or a large ligand, or was on Mo or a silicide.", "In all 26 whole reactions that were checked against tabulated enthalpies (of metal halides, carbonyls and RuO₄), all four methods put the way from the gaseous precursor to the film too far uphill, by a mean 1.6 to 1.9 eV a molecule (47% to 57% of the mean size). Their spread doesn't show this error, and how it's shared among the steps is unknown.", "A random 162 steps were searched again on PET-MAD alone, about three times as hard and from another seed. In rev-vdW-DF2 its top was over 0.1 eV lower (about 14% of a typical barrier) in 24, and that much higher in 11. Only 10 of the lower ones were converged saddles that lead to the products, and those were at most 0.5 eV lower.", "As a test of the program alone, VASP made r²SCAN+rVV10 single points on the same structures for 1099 steps of smaller fragments without spin. Its barriers differed from our DFT code's by a mean 0.004 eV (0.6% of their mean size), and by at most 0.03."], "outcome": "The top is a saddle that was converged on DFT's forces, with a negative curvature along its mode. DFT relaxations from its two sides gave the structures before and after it. Those could stop at 0.05 eV/Å, so either may be a shelf and no true minimum.", "top_above_the_reactants_eV": {"rev-vdW-DF2": 0.92, "r²SCAN+rVV10": 1.1, "optB88-vdW": 0.93, "RPBE": 1.86, "range": "0.94 eV, 78% of their mean size (0.18 eV without RPBE)"}, "reaction_energy_eV": {"rev-vdW-DF2": -0.72, "r²SCAN+rVV10": -0.7, "optB88-vdW": -0.7, "RPBE": -0.07, "range": "0.65 eV, 119% of their mean size (0.02 eV without RPBE)", "signs": "agree"}, "rates": {"about": "By transition-state theory, at kT/h over the highest in free energy of the top and the two sides, with no tunnelling, diffusion or count of equivalent paths. Where two fragments meet, a constant is per site, and is to be multiplied by both coverages. The adsorbate's atoms vibrate harmonically on a rigid slab, with imaginary modes and those under 50 cm⁻¹ raised to that, which understates the entropy of what is loosely bound.", "°C": [200, 300, 400], "forward": {"rev-vdW-DF2_zero_point_change_to_the_top_eV": 0.01, "rev-vdW-DF2_prefactor_over_the_top_at_300_°C_per_s": "1.4e+11", "log10_rate_constant_per_s": {"rev-vdW-DF2": [1.3, 3.0, 4.2], "r²SCAN+rVV10": [-0.7, 1.3, 2.8], "optB88-vdW": [1.1, 2.8, 4.0], "RPBE": [-8.8, -5.3, -2.9], "range": [10.1, 8.3, 7.1], "range_without_RPBE": [2.0, 1.7, 1.4]}}, "backward": {"rev-vdW-DF2_zero_point_change_to_the_top_eV": -0.06, "rev-vdW-DF2_prefactor_over_the_top_at_300_°C_per_s": "9.7e+12", "log10_rate_constant_per_s": {"rev-vdW-DF2": [-3.9, -0.9, 1.2], "r²SCAN+rVV10": [-5.6, -2.3, 0.0], "optB88-vdW": [-3.8, -0.8, 1.3], "RPBE": [-6.9, -3.4, -1.0], "range": [3.1, 2.6, 2.3], "range_without_RPBE": [1.8, 1.5, 1.3]}}}, "in_rev-vdW-DF2": {"apart": {"Al(N(CH3)2)3*": "Al to 4 Al and 1 Ti; N to 1 Al (×2)", "TiCpCl3*": "Cl to 1 Al (×2)", "Al(N(CH3)2)3Cl*": "Al to 1 Al; N to 1 Al (×3)", "TiCpCl2*": "Ti to 4 Al and 1 Ti; Cl to 1 Al (×2)"}, "along_the_path": {"before": {"eV_against_the_top_on_the_structures_mesh": -0.43, "parting_Ti29–Cl40_Å": 2.53, "forming_Al1–Cl40_Å": 3.63, "bonded": "Al to 2 Al and 1 Ti; N to 1 Al (×2); Ti to 2 Al; Cl to 1 Al (×3)"}, "top": {"eV_against_the_top_on_the_structures_mesh": 0.0, "parting_Ti29–Cl40_Å": 3.43, "forming_Al1–Cl40_Å": 2.81, "bonded": "Al to 2 Al; N to 1 Al (×2); Ti to 3 Al and 1 Ti; Cl to 1 Al (×3)"}, "after": {"eV_against_the_top_on_the_structures_mesh": -0.94, "parting_Ti29–Cl40_Å": 5.01, "forming_Al1–Cl40_Å": 2.18, "bonded": "N to 1 Al (×2); Ti to 3 Al and 1 Ti; Cl to 1 Al (×2)"}}, "at_the_top": {"bonds_to_the_slab_Å": {"Al1–Al(s)": [2.96, 3.09], "N15–Al(s)": [1.98], "N24–Al(s)": [2.06], "Ti29–Al(s)": [2.8, 3.18, 3.2], "Ti29–Ti(s)": [3.24], "Cl40–Al(s)": [2.23], "Cl41–Al(s)": [2.5], "Cl42–Al(s)": [2.31]}, "own_bonds_Å": {"Al1–N6": 1.84, "C2–N6": 1.44, "N6–C7": 1.44, "Al1–N15": 2.06, "C11–N15": 1.48, "N15–C16": 1.49, "Al1–N24": 2.02, "C20–N24": 1.49, "N24–C25": 1.48, "Ti29–C30": 2.39, "Ti29–C32": 2.37, "C30–C32": 1.41, "Ti29–C34": 2.38, "C32–C34": 1.43, "Ti29–C36": 2.42, "C34–C36": 1.43, "Ti29–C38": 2.43, "C30–C38": 1.42, "C36–C38": 1.41, "Al1–Cl40": 2.81, "Ti29–Cl41": 2.42, "Ti29–Cl42": 2.57}, "bader_charge_e": -2.12, "bader_charges_e": {"Al1": 1.9, "C2": 0.36, "N6": -1.35, "C7": 0.36, "C11": 0.3, "N15": -1.49, "C16": 0.28, "C20": 0.28, "N24": -1.48, "C25": 0.28, "Ti29": 1.38, "C30": -0.13, "C32": -0.13, "C34": -0.19, "C36": -0.16, "C38": -0.11, "Cl40": -0.85, "Cl41": -0.75, "Cl42": -0.79}, "work_function_eV": {"clean": 4.31, "with_it": 3.94}, "d_band_centre_of_the_bonded_atoms_when_clean_eV": 1.23, "moment_of_the_cell_μB": 0.32, "largest_move_of_a_slab_atom_Å": 0.32, "wavenumbers_cm-1": "67i 42 49 61 65 73 86 89 99 102 107 121 125 127 142 143 156 161 173 179 187 189 193 215 226 234 236 242 246 248 258 269 277 285 294 301 311 320 327 343 354 362 391 445 480 498 510 573 584 587 784 791 808 827 831 873 876 879 897 965 1007 1009 1011 1015 1055 1058 1063 1070 1072 1073 1078 1083 1114 1128 1129 1135 1164 1190 1192 1242 1248 1353 1373 1376 1380 1392 1400 1406 1409 1413 1417 1418 1419 1420 1426 1433 1436 1442 1443 1449 1454 1459 1467 2793 2811 2819 2830 2865 2885 2903 2909 2923 2942 2957 2964 2965 2972 2983 2992 3007 3081 3088 3121 3141 3166 3175", "structure_Å": "Al1 0.00 0.00 2.09; C2 1.35 -1.90 3.89; H3 2.22 -1.69 4.55; H4 0.79 -2.74 4.36; H5 1.75 -2.27 2.93; N6 0.52 -0.74 3.70; C7 -0.02 -0.27 4.95; H8 -0.63 -1.05 5.48; H9 -0.68 0.61 4.81; H10 0.78 0.03 5.66; C11 -3.04 -0.16 2.84; H12 -2.80 -0.02 3.90; H13 -3.93 -0.82 2.77; H14 -3.32 0.81 2.41; N15 -1.91 -0.77 2.11; C16 -1.81 -2.15 2.65; H17 -2.71 -2.74 2.37; H18 -1.71 -2.14 3.74; H19 -0.93 -2.69 2.24; C20 0.97 2.66 3.15; H21 0.87 3.76 3.06; H22 2.00 2.39 2.91; H23 0.76 2.37 4.19; N24 0.01 2.01 2.21; C25 -1.32 2.56 2.57; H26 -1.30 3.67 2.53; H27 -2.09 2.22 1.86; H28 -1.61 2.27 3.59; Ti29 5.94 1.56 1.92; C30 6.42 1.27 4.24; H31 6.42 2.16 4.87; C32 5.29 0.48 3.93; H33 4.28 0.62 4.30; C34 5.72 -0.54 3.01; H35 5.11 -1.36 2.65; C36 7.11 -0.36 2.79; H37 7.74 -0.97 2.13; C38 7.54 0.74 3.56; H39 8.54 1.15 3.58; Cl40 2.80 0.22 2.14; Cl41 4.57 3.48 2.43; Cl42 7.77 3.36 2.20; Al(s) -2.07 -0.82 0.13; Al(s) 0.50 2.43 0.25; Ti(s) 5.23 1.71 -1.24; Al(s) 7.71 2.61 0.02; Al(s) 4.99 -0.79 0.00; Al(s) 5.33 4.15 0.15; Al(s) 2.78 0.87 0.00"}}, "notes": ["TiCpCl3* is taken as it lands from the gas, with no full bond from its Ti to the slab. A form with one may be much lower, and may be the one in which it lands on another face.", "Whatever has over nine atoms other than H is in a wider cell than the rest. Each energy is taken against its own cell's clean slab."], "doubts": ["Some of these results are doubtful; see the notes after them."], "notes_on_the_results": {"doubts": ["TiCpCl3* has a moment in r²SCAN+rVV10 that differs from rev-vdW-DF2's by over 2 μB, so that energy may include the slab's own magnetism.", "TiCpCl2* has a moment in r²SCAN+rVV10 that differs from rev-vdW-DF2's by over 2 μB, so that energy may include the slab's own magnetism."]}, "run_times": ["a search for a fragment's poses with the learned potential PET-MAD (140 atoms): 970 s on 16 vCPUs (AMD EPYC).", "a search for a step's saddles with the learned potential PET-MAD (154 atoms): 3,905 s on 16 vCPUs (AMD EPYC).", "rev-vdW-DF2 search for a saddle and its ends in our DFT code, with the learned potential PET-MAD choosing the steps (154 atoms): 1,406 s on 16 vCPUs (AMD EPYC).", "rev-vdW-DF2 relaxation of a slab in our DFT code (112 atoms): 39 s on 16 vCPUs (AMD EPYC).", "rev-vdW-DF2 single point on a slab in our DFT code, with a search for lower electronic states, 3 runs (112 to 154 atoms): 21 to 252 s each on 16 vCPUs (AMD EPYC).", "r²SCAN+rVV10 single point on a slab in our DFT code, with a search for lower electronic states, 2 runs (112 to 154 atoms): 121 to 2,920 s each on 16 vCPUs (AMD EPYC, Intel Xeon).", "optB88-vdW single point on a slab in our DFT code, with a search for lower electronic states, 2 runs (112 to 154 atoms): 41 to 760 s each on 16 vCPUs (AMD EPYC, Intel Xeon).", "RPBE single point on a slab in our DFT code, with a search for lower electronic states, 2 runs (112 to 154 atoms): 27 to 368 s each on 16 vCPUs (AMD EPYC, Intel Xeon).", "searches for saddles and their ends with a learned potential, and not DFT (154 atoms): 12 s on one shared H100.", "rev-vdW-DF2 force constants of an adsorbate by finite differences in our DFT code, 7 runs (154 atoms): 1,305 to 7,516 s each on 16 vCPUs (AMD EPYC, Intel Xeon)."]}